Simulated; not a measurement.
{"formula": "Tl2MgMnBr6", "space_group": "P2_1/c", "property": "magnetic ground state among collinear orders", "method": {"name": "r²SCAN+U+rVV10 (U = 1.7 eV on Mn)", "program": "dft", "known_error": "On oxides and halides with a U in our tests, it told rightly whether a magnet has a net moment or is an antiferromagnet in 158 of 184, missed measured ordered moments by 0.3 μB on average, and gave an order to 10 of 11 that really have none. Its competing phases and elements may have used any of our builds. Put on one zero, their energies agreed within 0.13 meV per atom in nine of ten, but about one magnetic run in fifty ended in another state."}, "notes": ["The moments are spins alone, and a site's is that within a sphere whose radius is about 0.4 of its atom's shortest bond.", "The values with spin–orbit coupling rest on a further run, with no atom moved and the spins started along c. All the others leave it out.", "In our tests on five chlorides and bromides, the gap in r²SCAN with a U was up to 1.5 eV too narrow."], "caution": "Some of these results are doubtful; see the notes after them.", "values": {"magnetic_order": "antiferromagnetic", "kind_of_order_is_decided_in_this_method": true, "net_moment_μB_per_formula_unit": 0.0, "site_moments_μB": {"Mn": [4.55, -4.55]}, "with_spin_orbit": {"sizes_of_spin_moments_μB": {"Mn": 4.55}}, "without_it_on_the_same_k_points": {"sizes_of_spin_moments_μB": {"Mn": 4.55}}, "list_of_orders": [{"order": "spins opposed in all of the Mn–Mn pairs at 7.28 Å, half at 7.42 Å and all at 7.47 Å", "energy_meV_per_magnetic_atom": -2.4}, {"order": "the ground state's order (spins opposed in none of the Mn–Mn pairs at 7.28 Å, all at 7.42 Å and none at 7.47 Å)", "energy_meV_per_magnetic_atom": -2.4}, {"order": "spins opposed in none of the Mn–Mn pairs at 7.28 Å, half at 7.42 Å and all at 7.47 Å", "energy_meV_per_magnetic_atom": -1.9}, {"order": "spins opposed in all of the Mn–Mn pairs at 7.28 Å, half at 7.42 Å and none at 7.47 Å", "energy_meV_per_magnetic_atom": -1.8}, {"order": "parallel spins", "energy_meV_per_magnetic_atom": 0}]}, "structure": {"cell": {"a": 7.277, "b": 7.467, "c": 12.81, "beta": 124.58}, "sites": [["Tl", "4e", 0.2673, 0.0615, 0.75], ["Mg", "2a", 0, 0, 0], ["Mn", "2d", 0.5, 0, 0.5], ["Br", "4e", 0.1813, 0.001, 0.2492], ["Br", "4e", 0.233, 0.7036, 0.0324], ["Br", "4e", 0.3304, 0.2021, 0.0327]], "relaxed_in": "r²SCAN+U+rVV10 (U = 1.7 eV on Mn)", "starting_structure": "a calculated one from the Alexandria database"}, "ground_state": {"method": "r²SCAN+U+rVV10", "program": "dft", "energy_above_hull_meV_per_atom": 35}, "notes_on_the_results": {"notes": ["By their coarse meshes of k-points, the list's energies can be several meV off.", "Spins are parallel out to 7.28 Å, and opposed in all of the Mn–Mn pairs at 7.42 Å and in none at 7.47 Å. The spins form alternating (001) layers, 5.3 Å apart. With its spins parallel, the net moment is 5.00 μB per formula unit, which counts the spin outside the spheres too.", "This is the lowest state found from eight collinear starts. The list's distances and energies, per Mn, are from rougher runs with fewer k-points, on the structure relaxed from parallel spins. With the full k-points, and relaxed only where that promised a gain, this state lies 2.4 meV per Mn below parallel spins. Relaxing this order promised next to no gain, so its structure is the one to which the parallel start relaxed. The list leaves out further states, from −1.2 up."]}}